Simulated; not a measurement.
{"formula": "BaB2Se6", "space_group": "Cmce", "property": "point defect", "of": {"defect": "As on Se's site", "site": ["Se", "16g", 0.208, 0.1853, 0.5921]}, "method": {"name": "r²SCAN supercell at one k-point, searched from several starting structures in PBEsol, corrected for its size, and set against HSE06's band edges", "program": "VASP 6.6.1, with our DFT code for the band edges and the permittivity, and pydefect 0.10.1 for the correction", "known_error": "Twenty-four acceptors' levels were 0.26 eV from measured ones on average, and mostly too deep; formation energies were 0.5 eV off for Schottky and Frenkel pairs, nearly all in halides, and a like calculation of neutral oxygen vacancies was 0.8 eV off."}, "notes": ["The remaining notes are on the crystal's structure and ground state.", "The gap in r²SCAN is typically 20 to 30% too narrow, by our tests."], "caution": "Some of these results are doubtful; see the notes after them.", "structure": {"cell": {"a": 11.398, "b": 7.715, "c": 10.515}, "sites": [["Ba", "4a", 0, 0, 0], ["B", "8d", 0.3867, 0, 0], ["Se", "8f", 0, 0.0993, 0.3634], ["Se", "16g", 0.208, 0.1853, 0.5921]], "relaxed_in": "r²SCAN", "starting_structure": "a measured one from the Crystallography Open Database"}, "values": {"host_band_gap_eV": 2.71, "stable_charges": [1, 0, -1], "transition_levels": [{"charges": "+1/0", "above_valence_band_eV": 0.74, "below_conduction_band_eV": 1.97}, {"charges": "0/-1", "above_valence_band_eV": 1.16, "below_conduction_band_eV": 1.56}], "formation_energy_with_fermi_level_at_valence_band_top_eV": {"+1": 0.66, "0": 1.4, "-1": 2.55}, "formation_energy_with_fermi_level_in_mid_gap_eV": 1.2, "growth_for_these_energies": {"favours_the_defect": "most", "chemical_potentials_from_elements_at_0_K_eV": {"As": -0.27, "Se": -0.11}, "in_equilibrium_with": ["solid Ba₂B₄Se₁₃ from the Materials Project", "solid BaB₂Se₄ (structure by analogy)", "solid BSe from our own calculations", "solid Ba₂As₂Se₅ from the Materials Project"]}, "unpaired_electrons": {"+1": 0, "0": 1, "-1": 0}, "capture_of_a_carrier": {"charge_before": 0, "captures": "electron", "zero_phonon_line_eV": 1.56, "relaxation_energy_eV": 0.57, "mean_phonon_energy_meV": 26, "huang_rhys_factor": null, "classical_barrier_to_nonradiative_capture_eV": 0.42, "emission_peak_if_radiative_eV": 0.98, "emission_width_at_300_K_eV": 0.42}}, "ground_state": {"method": "r²SCAN", "program": "our DFT code", "energy_above_hull_meV_per_atom": 4, "magnetic_order": "none"}, "notes_on_the_results": {"notes": ["Charges from +1 to −1 were calculated, in a supercell of 54 atoms whose images lie 10.5 Å apart. There, at one mean-value k-point, away from Γ, VASP relaxed ten defect structures with PBEsol, and then, with r²SCAN, the best at each charge that the defect held. A relaxation stops, often at its first step in the second functional, once it is predicted to gain under 4 meV more in the first or 8 meV in the second, and that gain is counted. One that runs out of steps may have up to 50 meV left. The size correction (after Kumagai and Oba) uses a static permittivity taken as 10.9 to 18.0 by axis. In our DFT code's perturbation theory with r²SCAN a polar vibration is too near zero in frequency to fix the permittivity, and that vibration is taken as real and very soft. Of two sites it is on the one that is lowest at a charge of −1, by 0.47 eV in PBEsol. Its other charges were started only there, and on another site its levels may differ.", "Aligned by the mean electrostatic potential, HSE06's valence-band top lies 0.33 eV below r²SCAN's, and its conduction-band bottom 0.34 eV above r²SCAN's, whose gap is 2.03 eV with the supercell's settings. Unless it is said below, a deep level stays put while those edges move, so its depth changes by that edge's shift.", "At a charge of −1, it has 1 B at 2.03 Å and 1 Se at 2.43 Å, where Se had 1 B at 2.04 Å and 1 Se at 2.38 Å. At a charge of 0, with one unpaired electron and 57% of the atoms' spin on one As, it has 1 B at 2.04 Å and 1 Se at 2.36 Å, where Se had 1 B at 2.04 Å and 1 Se at 2.38 Å. At a charge of +1, it has 1 B at 2.03 Å and 1 Se at 2.35 Å, where Se had 1 B at 2.04 Å and 1 Se at 2.38 Å, and lies 0.6 Å off the site.", "These energies put the crystal 4 meV per atom above its competing phases of other formulas, which is within the functional's error, so it is taken as level with them, which narrows the chemical potentials' range or fixes them.", "At a charge of 0 the defect can capture an electron from the conduction-band bottom, which frees 1.56 eV. The atoms then move, by 9.9 amu^½ Å in mass-weighted distance, and give 0.57 eV to phonons, so the emission peaks at 0.98 eV. Of that relaxation, 0.18 eV is the correction for the cell's size, mostly for the ions' polarisation beyond it. The motion and its forces are only those within the cell. By the forces that set off that motion, the phonons' mean energy is 26 meV, and so the Huang–Rhys factor is 22. That makes the band 0.29 eV wide at half its height in the cold, and 0.42 eV at 300 K. The two states' parabolas cross 0.42 eV up, which is the classical barrier to capture without light. Any error in HSE06's gap passes into these energies. Stiff modes rule the phonons' mean energy, and far softer ones the atoms' motion, so that Huang–Rhys factor can't be trusted. The electron is taken from its band's edge, though by this method it first traps itself in this crystal, by 0.70 eV, which would lower the zero-phonon line by as much. In our tests in GaN, this method's emission peaks were 0.15 to 0.9 eV too low.", "With the Fermi level less than 0.16 eV below the conduction-band bottom its energy is below zero, so it would form until it had pushed the Fermi level back.", "Only the nearest neighbours are listed, so longer bonds may be left out. HSE06 often makes so wide a gap too narrow, by a few tenths of an eV or, in the widest, by over 2 eV, so levels may lie further from one edge or both than is given, and one just inside the true gap may be missed. The edges' error also passes into the formation energies of charged states, and of those with a shallow or localised carrier."]}, "run_times": {"this_property": ["Our DFT code, r²SCAN single point, 2 runs (18 atoms): 11 s (24 k-points) and 25 s (96 k-points) on 4 vCPUs (AMD EPYC).", "Our DFT code, HSE06 single point with band energies (18 atoms, 24 k-points, bands at 3 k-points): 4.5 min on 16 vCPUs (AMD EPYC).", "Our DFT code, r²SCAN single point with band energies (18 atoms, 63 k-points, bands at 4 k-points): 19 s on 4 vCPUs (AMD EPYC).", "Our DFT code, r²SCAN DFPT Γ-point phonons, permittivity and Born charges with their ground state (18 atoms, 32 k-points, further k-points of its own for the field's response): 1.8 min on 16 vCPUs (AMD EPYC).", "Our DFT code, r²SCAN DFPT Γ-point phonons with their ground state (18 atoms, 144 k-points): 2.5 min on 16 vCPUs (AMD EPYC).", "pydefect, finite-size charge corrections, 11 runs: 2 s each on 4 vCPUs, summing to 22 s.", "Its runs, timed or not, include those on the perfect crystal, and any on an element, but not those behind its hull of competing phases."]}}